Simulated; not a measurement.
{"formula": "Ba3Ag2S4", "space_group": "C2/m", "property": "refractive index and optical absorption", "method": {"name": "r²SCAN+rVV10 by independent particles, moved to HSE06's gap, without excitons, local fields, phonons or spin–orbit coupling", "program": "dft", "known_error": "In our tests on 54 crystals with direct gaps over 1.2 eV, it missed the refractive index measured below the gap by 3% on average, while Abbe numbers were about a quarter too high, and absorption near the edge was often only half the measured."}, "notes": ["The onsets share the error of HSE06's gap. In our tests on 80 compounds of Cu or Ag, HSE06 missed the measured gap by 0.35 eV on average, and was usually too narrow.", "The remaining notes are on the crystal's structure and ground state.", "r²SCAN+rVV10 puts Cu's and Ag's filled d levels too high, so such a compound's gap is typically 0.6 to 1.1 eV too narrow, and can close."], "values": {"refractive_index_at_long_wavelengths": 2.37, "electronic_permittivity": 5.61, "refractive_index_at_589_nm": 2.52, "refractive_index_at_589_nm_by_polarisation": {"at 19° from c": 2.49, "along b": 2.52, "at 15° from a": 2.56}, "birefringence_at_long_wavelengths": 0.045, "birefringence_at_589_nm": 0.07, "abbe_number": null, "onset_of_direct_absorption_at_1_per_μm_eV": 2.8, "onset_above_band_gap_eV": 0.1, "onset_of_direct_absorption_at_10_per_μm_eV": 3.25, "direct_absorption_at_589_nm_per_μm": 0, "efficiency_of_an_ideal_solar_cell_0.5_μm_thick_by_direct_absorption_percent": 7.3}, "structure": {"cell": {"a": 14.461, "b": 4.246, "c": 9.272, "beta": 124.04}, "sites": [["Ag", "4i", 0.3161, 0, 0.625], ["Ba", "2a", 0, 0, 0], ["Ba", "4i", 0.3662, 0, 0.278], ["S", "4i", 0.0833, 0, 0.4015], ["S", "4i", 0.32, 0, 0.9065]], "relaxed_in": "r²SCAN+rVV10", "starting_structure": "a calculated one from the Alexandria database"}, "ground_state": {"method": "r²SCAN+rVV10", "program": "dft", "energy_above_hull_meV_per_atom": 10, "magnetic_order": "none"}, "notes_on_the_results": {"notes": ["Every transition is moved up by 0.59 eV, which makes the least direct gap 2.69 eV, as in HSE06. That is also its band gap.", "The transition across r²SCAN+rVV10's least direct gap, at Γ, is allowed: its Kane energy 2|p|²/m is 1.19 eV, as a mean over polarisations. Another strong transition lies only 0.09 eV higher, and isn't counted.", "Some polarisation reaches 1 per μm at 2.72 eV, and at 2.92 eV all of them do, a spread of 0.20 eV. The first polarisation lies along b and the last perpendicular to the bc plane, 90° apart.", "Up to 10 eV, the mean ε₂, smoothed, has peaks of 6.9 at 5.4 eV and 6.8 at 7.4 eV.", "The mean index rises by 0.1518 from 656 to 486 nm, for an Abbe number of 10.0, which doesn't count, since the crystal absorbs at or near those wavelengths.", "Sunlight (AM1.5G) offers 4.0 mA/cm² above the band gap of 2.69 eV, of which a film 500 nm thick on a mirror, with no reflection at its front, absorbs 3.3. With only the radiative loss of a perfect absorber with that gap, a film's efficiency would be 7.3%."]}, "run_times": {"this_property": ["HSE06 single point with band energies (9 atoms, 54 k-points, bands at 5 k-points): 21 s on 16 vCPUs (AMD EPYC).", "r²SCAN+rVV10 single point with independent-particle optics, 2 runs (9 atoms, 81 k-points): 21 s (1 k-point for the optics, 32 empty bands) and 5.9 min (58 empty bands) on 4 vCPUs (AMD EPYC).", "Together these used 31 vCPU-minutes."]}}